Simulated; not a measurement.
{"formula": "CsLiGa2H8", "space_group": "R-3", "property": "effective masses", "method": {"name": "r²SCAN without spin–orbit coupling or phonons, as the bare bands' conductivity masses, averaged over each edge's carriers at 300 K", "program": "The DFT code and BoltzTraP2 26.3.1", "known_error": "In our tests against HSE06 with spin–orbit coupling, r²SCAN's mean masses were 8% off for the electrons of 12 semiconductors and 13% off for the holes of nine, which were mostly too light."}, "notes": ["A carrier's mass is the harmonic mean over directions.", "The distance to the next band is the least at one k-point, among the states within 0.1 eV of the edge.", "Coordinates of k are in the reciprocal axes of the conventional cell.", "The remaining notes are on the crystal's structure and ground state.", "The gap in r²SCAN is typically 20 to 30% too narrow, by our tests."], "structure": {"cell": {"a": 5.138, "c": 23.99}, "sites": [["Cs", "3a", 0, 0, 0], ["Li", "3b", 0, 0, 0.5], ["Ga", "6c", 0, 0, 0.2351], ["H", "6c", 0, 0, 0.3017], ["H", "18f", 0.0164, 0.4004, 0.8828]], "relaxed_in": "r²SCAN", "starting_structure": "a calculated one from the Alexandria database"}, "values": {"electron_mass_mₑ": 0.61, "electron_masses_by_direction_mₑ": {"in the ab plane": 0.59, "along c": 0.66}, "electron_density_of_states_mass_mₑ": 1.5, "effective_density_of_conduction_states_at_300_K_per_cm3": 4.7e+19, "conduction_bottom_at": "zone-boundary point k = (0, 0.5, 1)", "distance_to_the_next_conduction_band_eV": 0.43, "hole_mass_mₑ": 2.8, "hole_masses_by_direction_mₑ": {"in the ab plane": 2.9, "along c": 2.6}, "hole_density_of_states_mass_mₑ": 8.8, "effective_density_of_valence_states_at_300_K_per_cm3": 6.6e+20, "valence_top_at": "near k = (0, 0.17, 0.33)", "distance_to_the_next_valence_band_eV": 0.03}, "ground_state": {"method": "r²SCAN", "program": "dft", "energy_above_hull_meV_per_atom": 12, "magnetic_order": "none"}, "run_times": {"this_property": ["r²SCAN single point with band energies, 2 runs (12 atoms, 49 k-points): 7 s (bands at 1 k-point) and 15 s (bands at 56 k-points) on 4 vCPUs (Intel Xeon).", "r²SCAN single point with band energies, 4 runs (12 atoms, 49 k-points): from 10 s (bands at 287 k-points) to 14 s (bands at 267 k-points) on 16 vCPUs (Intel Xeon), summing to 49 s.", "BoltzTraP2, band interpolation and Boltzmann transport (12 atoms, 7 bands, 570 irreducible k-points): 6 s on 4 vCPUs (AMD EPYC).", "Together these used 15 vCPU-minutes."]}}